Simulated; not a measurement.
{"formula": "CaHf4N6", "space_group": "Cmcm", "property": "elastic stiffness", "method": {"name": "r²SCAN, from the stresses under strains of about 1% with the atoms relaxed, at 0 K", "program": "dft", "known_error": "In our tests of r²SCAN on semiconductors and insulators without moments, the bulk modulus was typically 6% from the measured one (167 crystals), and the shear modulus 4%, mostly too high (57)."}, "notes": ["The constants are the independent ones, in Voigt's notation, with x along a and y in the plane of a and b.", "The first three moduli are a polycrystal's, as Hill's means of Reuss's and Voigt's bounds, and they give the sound speeds and the Debye temperature. The hydrostatic bulk modulus is a single crystal's, in the limit of zero pressure. The minimum conductivity is Cahill's estimate of what vibrations alone would carry in the same solid fully disordered, at high temperature, and isn't the crystal's.", "An elastically stable crystal can still have unstable vibrations.", "The values leave out spin–orbit coupling."], "values": {"bulk_modulus_GPa": 196, "shear_modulus_GPa": 117, "young_modulus_GPa": 292, "poisson_ratio": 0.25, "elastically_stable": true, "elastic_constants_GPa": {"C11": 472, "C12": 84.0, "C13": 96.2, "C22": 419, "C23": 130, "C33": 284, "C44": 127, "C55": 78.1, "C66": 115}, "density_g_per_cm3": 10.0, "hydrostatic_bulk_modulus_GPa": 193, "bulk_modulus_bounds_GPa": [193, 199], "shear_modulus_bounds_GPa": [112, 122], "universal_anisotropy_index": 0.47, "bulk_over_shear_modulus": 1.68, "young_moduli_along_x_y_z_GPa": [434, 356, 233], "linear_compressibilities_along_x_y_z_per_TPa": [1.38, 1.36, 2.43], "longitudinal_sound_speed_km_per_s": 5.93, "transverse_sound_speed_km_per_s": 3.42, "mean_sound_speed_km_per_s": 3.79, "debye_temperature_K": 485, "minimum_lattice_thermal_conductivity_W_per_m_K": 1.3}, "structure": {"cell": {"a": 3.177, "b": 10.59, "c": 16.545}, "sites": [["Ca", "4c", 0, 0.1526, 0.25], ["Hf", "8f", 0, 0.103, 0.641], ["Hf", "8f", 0, 0.3683, 0.5484], ["N", "4a", 0, 0, 0], ["N", "4c", 0, 0.8158, 0.25], ["N", "8f", 0, 0.2659, 0.0791], ["N", "8f", 0, 0.4727, 0.6539]], "relaxed_in": "r²SCAN", "starting_structure": "a calculated one from the Alexandria database"}, "ground_state": {"method": "r²SCAN", "program": "dft", "energy_above_hull_meV_per_atom": 0, "magnetic_order": "none"}, "notes_on_the_results": {"notes": ["The remaining notes are on the crystal's structure and ground state.", "At its size, the gap in r²SCAN is typically 20 to 40% too narrow, by our tests, and can be under half the real one."]}, "run_times": {"this_property": ["r²SCAN relaxation in a fixed cell for the elastic constants, 7 runs (22 atoms, 96 k-points): from 49 s (4 steps) to 3.9 min (5 steps) on 4 vCPUs, summing to 17 min."]}}